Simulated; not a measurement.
{"fragment": "Al(N(CH3)2)(dmap)", "formula": "AlC7H18N2O", "abbreviations": {"dmap": "1-dimethylamino-2-propoxide, C5H12NO"}, "face": "Ni₂Al₃(10-11)", "about": "Part of a network of reactions for the thermal atomic layer deposition of Ni2Al3 on itself. The slab was cut from the crystal at rev-vdW-DF2's lattice (a = 4.023, c = 4.895 Å), and is 8.5 Å thick, with its lowest 56% of atoms held and Al outermost. In rev-vdW-DF2 it had the lowest surface energy of 27 endings of 9 low-index faces that aren't polar, each in its smallest cell, at chemical potentials midway between those of the film's equilibria with its two neighbouring solids. In rev-vdW-DF2's tests of this slab with Cl, CO and an adatom, a finer k-mesh than the energies' moved an energy of adsorption by up to 0.01 eV (0.9%), a wider cell (where the site was the same) by 0.01 eV (0.9%), and more held layers by 0.04 eV (2.9%), where the percentages are of those energies' mean size.", "method": "Plane-wave PAW DFT. rev-vdW-DF2 made the structures and vibrations, from starts that learned potentials proposed, and r²SCAN+rVV10, optB88-vdW and RPBE are single points on those structures. optB88-vdW is close kin to rev-vdW-DF2, so their agreement shows little, and RPBE has no dispersion, so it binds large fragments too weakly. A star marks what is adsorbed. Each fragment is alone in its cell on a clean face, where a film that grows is crowded and rough. Energies are electronic, with no zero-point energy unless they say so. The slab is Al96Ni48, with its lowest 80 atoms held, in a cell of 1.93 nm² by 27.5 Å, with a dipole correction. Its k-mesh is 2×2 shifted for structures and 3×3 for energies, which are extrapolated from a Gaussian smearing of 0.2 eV. Each energy had a search for lower electronic states. rev-vdW-DF2's also tested for a magnet, and the other methods have spin only where it found one. Free molecules and solids were relaxed in rev-vdW-DF2 too, in cells and meshes of their own, and each method has one cutoff for them and the slab. Atoms count as bonded within 1.22 times the sum of their covalent radii plus 0.1 Å, and hollows of different stacking aren't told apart. Wavenumbers are with the slab held still, so by the reduced mass the stretch of a bond to one of its atoms is too low, by up to about half where that atom is much the lighter.", "search": "The learned potential PET-MAD relaxed 112 starts, which were made by docking it at random sites. It then tried 96 changes to the lowest. Another learned potential relaxed 144 more starts. DFT relaxed 4 of the proposed structures.", "known_errors": ["Against 9 binding energies of H, O and small molecules on Ru, Rh and Ir, derived from measurements, the mean absolute error was 0.33 eV (29% of the mean size) in rev-vdW-DF2, 0.49 (43%) in r²SCAN+rVV10, 0.33 (29%) in optB88-vdW and 0.29 (25%) in RPBE. In rev-vdW-DF2, all of them were too strong. RPBE's error is mostly that of NH₃ and two alkanes, which it binds too weakly or not at all. In rev-vdW-DF2, 7 differences between them of over 0.2 eV (0.61 on average) were 25% off, and 100% had the right sign. So rev-vdW-DF2 missed our pass mark (0.2 eV and 25%, with differences under 50% off and 85% right in sign). Trends between faces are barely tested. No measured case had a halogen, a precursor or a large ligand, or was on Mo or a compound.", "In all 26 whole reactions that were checked against tabulated enthalpies (of metal halides, carbonyls and RuO₄), all four methods put the way from the gaseous precursor to the film too far uphill, by a mean 1.6 to 1.9 eV a molecule (47% to 57% of the mean size). Their spread doesn't show this error, and how it's shared among the steps is unknown.", "A random 75 early fragments were searched again, about three times as hard and from another seed. In rev-vdW-DF2 that found a state over 0.1 eV lower (3% of a mean formation energy) in 6 of them, by at most 0.8 eV. The larger ones among them had had about 50 to 65 starts on PET-MAD, where later ones have 112."], "formation_energy_eV": {"reaction": "Al(solid) + 7 CH4(g) + H2O(g) + 2 NH3(g) → Al(N(CH3)2)(dmap)* + 9 H2(g)", "rev-vdW-DF2": 2.45, "r²SCAN+rVV10": 3.1, "optB88-vdW": 2.05, "RPBE": 5.88, "range": "3.83 eV, 114% of their mean size (1.05 eV without RPBE)", "signs": "agree"}, "in_rev-vdW-DF2": {"bonded": "Al to 3 Al; O to 1 Al; N to 1 Al", "bonds_to_the_slab_Å": {"Al1–Al(s)": [2.46, 2.98, 3.02], "O8–Al(s)": [1.95], "N25–Al(s)": [2.13]}, "own_bonds_Å": {"C2–C6": 1.52, "Al1–O8": 1.87, "C6–O8": 1.45, "C6–C9": 1.53, "Al1–N12": 2.1, "C9–N12": 1.49, "N12–C13": 1.49, "N12–C17": 1.48, "Al1–N25": 1.95, "C21–N25": 1.48, "N25–C26": 1.48}, "bader_charge_e": -0.83, "bader_charges_e": {"Al1": 1.12, "C2": 0.02, "C6": 0.47, "O8": -1.43, "C9": 0.29, "N12": -1.12, "C13": 0.26, "C17": 0.3, "C21": 0.28, "N25": -1.48, "C26": 0.29}, "work_function_eV": {"clean": 3.88, "with_it": 2.56}, "largest_move_of_a_slab_atom_Å": 0.33, "poses_and_their_eV_above_it_on_the_structures_mesh": [["Al to 3 Al; O to 1 Al; N to 1 Al", 0.0], ["Al to 3 Al; O to 1 Al; N to 1 Al", 0.06], ["Al to 4 Al; O to 1 Al; N to 1 Al", 0.16], ["Al to 4 Al; O to 1 Al; N to 1 Al", 0.45]], "structure_Å": "Al1 0.00 0.00 2.08; C2 0.30 -3.83 3.51; H3 0.24 -4.57 2.69; H4 -0.09 -4.31 4.42; H5 1.37 -3.58 3.66; C6 -0.50 -2.59 3.19; H7 -1.54 -2.87 2.94; O8 0.05 -1.87 2.06; C9 -0.48 -1.62 4.37; H10 0.56 -1.51 4.72; H11 -1.10 -1.99 5.20; N12 -0.93 -0.26 3.94; C13 -2.40 -0.26 3.69; H14 -2.94 -0.54 4.61; H15 -2.65 -0.97 2.89; H16 -2.70 0.74 3.36; C17 -0.62 0.74 4.98; H18 -0.89 1.74 4.61; H19 -1.20 0.54 5.90; H20 0.45 0.71 5.22; C21 1.77 2.14 2.92; H22 2.71 2.68 2.67; H23 0.93 2.74 2.53; H24 1.70 2.10 4.02; N25 1.77 0.79 2.32; C26 2.77 -0.04 3.02; H27 2.54 -0.09 4.11; H28 3.79 0.38 2.91; H29 2.79 -1.06 2.62; Al(s) -0.03 -2.33 0.16; Al(s) 2.13 0.95 0.22; Al(s) -1.06 0.74 -0.01"}, "run_times": ["a search for a fragment's poses with the learned potential PET-MAD (173 atoms): 1,327 s on 16 vCPUs (AMD EPYC).", "relaxations with a learned potential, and not DFT (173 atoms): 45 s on one shared H100.", "rev-vdW-DF2 relaxation of a slab, 5 runs (144 to 173 atoms): 128 to 1,141 s each on 16 vCPUs (Intel Xeon).", "rev-vdW-DF2 single point on a slab, with a search for lower electronic states, 2 runs (144 atoms): 99 to 707 s each on 16 vCPUs (AMD EPYC, Intel Xeon).", "r²SCAN+rVV10 single point on a slab, with a search for lower electronic states, 2 runs (144 to 173 atoms): 380 to 557 s each on 16 vCPUs (Intel Xeon).", "optB88-vdW single point on a slab, with a search for lower electronic states, 2 runs (144 to 173 atoms): 102 to 562 s each on 16 vCPUs (AMD EPYC, Intel Xeon).", "RPBE single point on a slab, with a search for lower electronic states, 2 runs (144 to 173 atoms): 76 to 136 s each on 16 vCPUs (AMD EPYC).", "a run of the DFT code that needed more memory (173 atoms): 357 s on 16 vCPUs (AMD EPYC).", "rev-vdW-DF2 single point on a slab, with a search for lower electronic states (173 atoms): 253 s on 32 vCPUs (AMD EPYC).", "rev-vdW-DF2 force constants of an adsorbate by finite differences in the DFT code, 5 runs (173 atoms): 1,829 to 2,902 s each on 16 vCPUs (AMD EPYC, Intel Xeon)."]}